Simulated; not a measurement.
{"formula": "CaCuAs2", "space_group": "Cmcm", "property": "Bader charges", "method": {"name": "r²SCAN, with Bader's analysis of the density", "program": "our DFT code", "known_error": "In our tests on over 100 crystals, our DFT code's and VASP's mean charges of an element differed by 0.01 e in the median, and by about 0.3 e at most, in perchlorates, where our DFT code's match a calculation with all the electrons."}, "notes": ["Sites are numbered by element in the order of the structure's list, and are given only where an element's atoms differ by 0.05 e or more.", "A Bader charge is not an oxidation state: in a salt it's usually smaller, and in an alloy it also counts how the atoms share the space.", "Our own script averages the atoms' charges, and gives any maximum of the density on a bond between two like atoms of a non-metal or metalloid to those atoms.", "Electrons between the atoms, as in an electride, count as an atom's unless the density has a maximum there."], "values": {"mean_charges_e": {"Ca": 1.45, "Cu": 0.06, "As": -0.76}, "charges_of_unlike_sites_e": {"As1": -0.85, "As2": -0.66}, "mean_basin_volumes_Å3": {"Ca": 14.2, "Cu": 14.4, "As": 25.4}}, "structure": {"cell": {"a": 4.21, "b": 16.282, "c": 4.625}, "sites": [["Ca", "4c", 0, 0.1048, 0.25], ["Cu", "4c", 0, 0.3212, 0.25], ["As", "4c", 0, 0.467, 0.25], ["As", "4c", 0, 0.7451, 0.25]], "relaxed_in": "r²SCAN", "starting_structure": "a calculated one from the Alexandria database"}, "ground_state": {"method": "r²SCAN", "program": "our DFT code", "energy_above_hull_meV_per_atom": 72, "magnetic_order": "none"}, "notes_on_the_results": {"notes": ["The remaining notes are on the crystal's structure and ground state.", "Another structure of this formula, one from Alexandria in space group Pnma, lies 43 meV per atom below the crystal."]}, "run_times": {"this_property": ["Our DFT code, r²SCAN single point with Bader charges (8 atoms, 540 k-points): 51 s on 4 vCPUs (Intel Xeon)."]}}